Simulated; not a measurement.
{"formula": "La6Ir2O", "space_group": "P2_1/c", "property": "surface energy and work function", "of": {"face": "(0 1 0)", "termination": "La, with La at 0.15 Å and Ir at 0.52 Å beneath it as cut"}, "method": {"name": "r²SCAN on a slab", "program": "dft", "known_error": "In our r²SCAN tests, work functions were 0.2 eV too low on average and up to 0.7 (37 faces of 16 crystals), and five elements' mean surface energies within 21% of measurement; compounds' are untested."}, "notes": ["The surface stress is rough: in our test on one face of a metal, it went from 0.8 to 1.9 N/m with the mesh and the thickness.", "The cut breaks 26.4 La–La (3.64 to 4.03 Å), 8.8 La–Ir (2.80 to 3.12 Å) and 2.9 La–O (2.69 Å) bonds per nm², for the two new faces together.", "The slab is bare and stoichiometric. A learned potential (PET-OMat) chose its cut and starting positions, from which r²SCAN relaxed it. A reconstruction may have been missed, and no other thickness was tried.", "The values leave out spin–orbit coupling."], "caution": "Some of these results are doubtful; see the notes after them.", "structure": {"cell": {"a": 6.713, "b": 7.318, "c": 11.991, "beta": 122.04}, "sites": [["La", "4e", 0.1133, 0.179, 0.438], ["La", "4e", 0.2525, 0.6581, 0.4313], ["La", "4e", 0.3652, 0.0481, 0.2366], ["Ir", "4e", 0.1817, 0.1083, 0.7352], ["O", "2a", 0, 0, 0]], "relaxed_in": "r²SCAN", "starting_structure": "a calculated one from the Alexandria database", "slab": {"atoms": 36, "thickness_A": 14.6, "surface_cell": {"a": 6.71, "b": 10.17, "gamma": 92.0}}}, "values": {"surface_energy_J_per_m2": 0.9, "work_function_eV": 2.66, "tensile_surface_stress_averaged_over_directions_N_per_m": 0.5, "outer_atoms_move_out_from_slab_middle_A": {"La": -0.21}}, "ground_state": {"method": "r²SCAN", "program": "dft", "energy_above_hull_meV_per_atom": 30, "magnetic_order": "none"}, "notes_on_the_results": {"notes": ["Relaxing moves Ir atoms by up to 1.5 Å, so the values are of a face that has rearranged, and may no longer end as it was cut.", "The remaining notes are on the crystal's structure and ground state.", "Started from a learned potential's guess instead, DFT relaxes the crystal into another form, with space group P2_1/c and 27.93 Å³ per atom, which is 4 meV per atom lower."]}, "run_times": {"this_property": ["The learned potential PET-OMat, first guess at the structure, which DFT may not use (18 atoms): 10 s on 4 vCPUs (AMD EPYC).", "The learned potential PET-OMat, screening and relaxations of candidate slabs, 3 runs (at most 112 atoms): from 62 s (1 face) to 4.2 min (14 faces) on 16 vCPUs, summing to 7.4 min.", "r²SCAN relaxation in a fixed cell, 5 runs (cell with vacuum): from 2.6 min (36 atoms, 24 k-points, 8 steps) to 6.7 min (72 atoms, 12 k-points, 10 steps) on 16 vCPUs (AMD EPYC), summing to 23 min.", "r²SCAN single point, 8 runs: from 65 s (18 atoms, 486 k-points) to 4.7 min (72 atoms, 24 k-points, cell with vacuum) on 16 vCPUs (AMD EPYC), summing to 20 min.", "r²SCAN single point (18 atoms, 504 k-points): 2.8 min on 4 vCPUs (Intel Xeon 6975P-C).", "r²SCAN single point (36 atoms, 280 k-points): 7 s on one H100 GPU.", "Together these used 14 vCPU-hours and 7 s of an H100.", "These runs were for 5 cuts of its faces together."]}}